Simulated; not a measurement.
{"formula": "ScTi3", "space_group": "Cmcm", "property": "relaxed structure and formation energy", "method": {"name": "r²SCAN", "program": "dft", "known_error": "On alloys and other crystals with few anions or none in our tests, it missed measured formation enthalpies by 0.05 eV per atom and volumes by 1.5% on average. Its competing phases and elements may have used any of our builds. Put on one zero, their energies agreed within 0.13 meV per atom in nine of ten, but about one magnetic run in fifty ended in another state."}, "notes": ["A learned potential took the relaxation's first steps, and DFT finished it. No distortion of lower symmetry was looked for, except any that an order of spins or orbitals brings, so the crystal may be unstable against one.", "The hull is built from a list of measured and predicted phases of these elements, in the same method. Most of those were relaxed by a learned potential and then loosely by DFT, which in a few left the potential's cell as it was.", "In our tests the cohesive energies of 22 transition metals missed by 0.4 eV per atom on average, and a compound carries its elements' errors in proportion.", "The states at the Fermi level are averaged over about 0.1 eV.", "A label such as Ti1 counts that element's sites, in the structure's order.", "The formation energy is relative to hcp Sc (ferromagnetic in r²SCAN, unlike the real metal; the moments lower that metal by about 40 meV per Sc atom) and ω-Ti (lower in r²SCAN than its usual form)."], "caution": "Some of these results are doubtful; see the notes after them.", "structure": {"cell": {"a": 6.08, "b": 10.495, "c": 4.714}, "sites": [["Sc", "4c", 0, 0.0871, 0.25], ["Ti", "4c", 0, 0.5822, 0.25], ["Ti", "8g", 0.2405, 0.332, 0.25]], "relaxed_in": "r²SCAN", "before_relaxation": {"source": "a calculated one from the Open Quantum Materials Database", "space_group": "Cmcm", "cell": {"a": 6.032, "b": 10.423, "c": 4.696}, "sites": [["Sc", "4c", 0, 0.087, 0.25], ["Ti", "4c", 0, 0.5819, 0.25], ["Ti", "8g", 0.2396, 0.3319, 0.25]]}}, "values": {"formation_energy_eV_per_atom": 0.077, "energy_above_hull_meV_per_atom": 77, "cohesive_energy_eV_per_atom": 4.44, "band_gap_eV": 0.0, "states_at_fermi_level_per_eV_per_atom": 0.74, "unenhanced_sommerfeld_coefficient_mJ_per_K2_per_mol_of_atoms": 1.74, "density_g_per_cm3": 4.16, "volume_Å3_per_atom": 18.8, "magnetic_order": "none", "dimensions_of_bonding": 3, "is_polar": false, "nearest_neighbours_Å": {"Ti–Ti": 2.92, "Sc–Ti": 2.96}, "neighbours": {"Sc": "10 Ti (6 at 2.96, 2 at 3.04 and 2 at 3.11 Å) and 2 Sc at 2.98 Å [anticuboctahedron]", "Ti1": "10 Ti (6 at 2.92, 2 at 3.01 and 2 at 3.06 Å) and 2 Sc at 3.04 Å [anticuboctahedron]", "Ti2": "8 Ti at 2.92 to 3.16 Å and 4 Sc (3 at 2.96 and 1 at 3.11 Å) [anticuboctahedron]"}, "lowest_mixture_of_other_formulas": [{"formula": "Ti", "share_of_atoms": 0.75}, {"formula": "Sc", "share_of_atoms": 0.25}], "energy_above_that_mixture_meV_per_atom": 77}, "notes_on_the_results": {"notes": ["Another structure of this formula, one built by analogy with a form of ScHf₃, in space group P6_3/mmc, lies 2 meV per atom below the crystal, which counts as a tie, and has nearly the same volume.", "No lower state came from starting with parallel spins."]}, "run_times": {"relaxation_and_ground_state": ["The learned potential PET-MAD, first guess at the structure, which DFT may not use (8 atoms): 12 s on 4 vCPUs (Intel Xeon).", "r²SCAN single point, 5 runs (8 atoms): from 13 s (300 k-points, light settings) to 31 s (300 k-points, spin-polarised, light settings) on 4 vCPUs (Intel Xeon), summing to 1.7 min.", "r²SCAN relaxation (8 atoms, 252 k-points, 5 steps): 10 s on 16 vCPUs (Intel Xeon).", "r²SCAN single point with band energies (8 atoms, 300 k-points, bands at 250 k-points): 14 s on 16 vCPUs (Intel Xeon).", "Together these used 14 vCPU-minutes."]}}